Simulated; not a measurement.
{"formula": "C24H20FeN10O2", "space_group": "P-1", "property": "band gap", "method": {"name": "HSE06, without phonons or spin–orbit coupling", "program": "dft", "known_error": "In our tests on 44 magnetic insulators of 3d metals, HSE06 missed the measured gap, mostly an edge of absorption, by 0.7 eV on average, and was usually too wide."}, "notes": ["Whether the gap is direct is judged in the zone of the magnetic cell, which is twice as large as the crystal's primitive cell and folds its bands.", "The remaining notes are on the crystal's structure and ground state.", "r²SCAN+rVV10 can choose the wrong magnetic order, or give one to a crystal that really has none."], "structure": {"cell": {"a": 7.884, "b": 8.523, "c": 9.549, "alpha": 101.79, "beta": 106.03, "gamma": 100.29}, "sites": [["Fe", "1a", 0, 0, 0], ["C", "2i", 0.0095, 0.5705, 0.5631], ["C", "2i", 0.06, 0.1744, 0.3365], ["C", "2i", 0.0725, 0.2995, 0.4594], ["C", "2i", 0.1102, 0.5824, 0.7127], ["C", "2i", 0.1159, 0.7128, 0.8283], ["C", "2i", 0.2726, 0.5505, 0.2018], ["C", "2i", 0.3274, 0.7727, 0.403], ["C", "2i", 0.3727, 0.1412, 0.792], ["C", "2i", 0.3716, 0.4683, 0.2923], ["C", "2i", 0.4278, 0.6995, 0.5017], ["C", "2i", 0.417, 0.0114, 0.1543], ["C", "2i", 0.4501, 0.5419, 0.4478], ["O", "2i", 0.0218, 0.1966, 0.9057], ["N", "2i", 0.0286, 0.8319, 0.807], ["N", "2i", 0.2488, 0.6998, 0.2551], ["N", "2i", 0.2846, 0.051, 0.0989], ["N", "2i", 0.3058, 0.2536, 0.7993], ["N", "2i", 0.4311, 0.0093, 0.7687], ["H", "2i", 0.0846, 0.7695, 0.1559], ["H", "2i", 0.1255, 0.223, 0.8682], ["H", "2i", 0.1269, 0.0755, 0.352], ["H", "2i", 0.1501, 0.2954, 0.571], ["H", "2i", 0.1828, 0.4907, 0.7415], ["H", "2i", 0.1917, 0.7219, 0.9445], ["H", "2i", 0.2072, 0.4922, 0.0816], ["H", "2i", 0.3073, 0.894, 0.445], ["H", "2i", 0.3812, 0.3469, 0.239], ["H", "2i", 0.4841, 0.7646, 0.62]], "relaxed_in": "r²SCAN+rVV10", "starting_structure": "a measured one from the Crystallography Open Database"}, "values": {"band_gap_eV": 1.91, "gap_type": "direct", "least_direct_gap_eV": 1.91}, "ground_state": {"method": "r²SCAN+rVV10", "program": "dft", "energy_above_hull_meV_per_atom": 235, "band_gap_eV": 0.71, "magnetic_order": "antiferromagnetic"}, "notes_on_the_results": {"notes": ["The remaining notes are on the crystal's structure and ground state.", "Its volume ends 7% smaller than in the measured structure from which it began. The calculation leaves out thermal and zero-point expansion."]}, "run_times": {"this_property": ["HSE06 single point with band energies (114 atoms, 4 k-points, bands at 6 k-points, spin-polarised): 2.6 min on 32 vCPUs (AMD EPYC)."]}}